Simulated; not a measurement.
{"formula": "Ti2Se3", "space_group": "R-3c", "property": "Bader charges", "method": {"name": "r²SCAN, with Bader's analysis of the density", "program": "our DFT code", "known_error": "In our tests on over 100 crystals, our DFT code's and VASP's mean charges of an element differed by 0.01 e in the median, and by about 0.3 e at most, in perchlorates, where our DFT code's match a calculation with all the electrons."}, "notes": ["A Bader charge is not an oxidation state: in a salt it's usually smaller, and in an alloy it also counts how the atoms share the space.", "Our own script averages the atoms' charges, and gives any maximum of the density on a bond between two like atoms of a non-metal or metalloid to those atoms.", "Electrons between the atoms, as in an electride, count as an atom's unless the density has a maximum there.", "The remaining notes are on the crystal's structure and ground state.", "Without a U, r²SCAN can turn an insulating sulfide or selenide with moments into a metal, as r²SCAN did GaV₄S₈ in our tests, though most such metals had no gap in HSE06 either.", "r²SCAN can give a metal moments that are too large, or that the real one lacks, and can choose the wrong order."], "caution": "The crystal's structure or ground state is in some doubt; see the notes after the results.", "structure": {"cell": {"a": 6.331, "c": 18.106}, "sites": [["Ti", "12c", 0, 0, 0.1636], ["Se", "18e", 0.3305, 0, 0.25]], "relaxed_in": "r²SCAN", "starting_structure": "a calculated one from the Alexandria database"}, "values": {"mean_charges_e": {"Ti": 1.59, "Se": -1.06}, "mean_basin_volumes_Å3": {"Ti": 10.4, "Se": 28.0}}, "ground_state": {"method": "r²SCAN", "program": "our DFT code", "energy_above_hull_meV_per_atom": 51, "magnetic_order": "ferromagnetic"}, "notes_on_the_results": {"notes": ["The remaining notes are on the crystal's structure and ground state.", "The crystal lies 51 meV per atom above another structure of this formula, one from OQMD in space group P2_1/m.", "The Ti ions lie on a symmetry axis and, by a rough count from the net moment, may have their d level partly filled, and no run started from a Jahn–Teller distortion that alternates from ion to ion. So r²SCAN could have missed a gap that needs such a distortion, or an order of the orbitals or charges."]}, "run_times": {"this_property": ["Our DFT code, r²SCAN single point with Bader charges (10 atoms, 448 k-points, spin-polarised): 21 s on 16 vCPUs (Intel Xeon)."]}}